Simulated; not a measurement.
{"formula": "Tl3Cu3Ta2S8", "space_group": "C2", "property": "point defect", "of": {"defect": "S vacancy", "site": ["S", "4c", 0.1663, 1.0016, 0.9319]}, "method": {"name": "r²SCAN+rVV10 supercell at one k-point, searched from several starting structures in PBEsol, corrected for its size, and set against HSE06's band edges", "program": "VASP 6.6.1, with our DFT code for the band edges and the permittivity, and pydefect 0.10.1 for the correction", "known_error": "Seven anion vacancies' levels were 0.6 eV from measured ones on average; formation energies were 0.5 eV off for Schottky and Frenkel pairs, nearly all in halides, and a like calculation of neutral oxygen vacancies was 0.8 eV off."}, "notes": ["Charges from +2 to −4 were calculated, in a supercell of 64 atoms whose images lie 11.7 Å apart. There, at one mean-value k-point, away from Γ, VASP relaxed 25 defect structures with PBEsol, and then, with r²SCAN+rVV10, the best at each charge that the defect held. A relaxation stops, often at its first step in the second functional, once it is predicted to gain under 4 meV more in the first or 8 meV in the second, and that gain is counted. One that runs out of steps may have up to 50 meV left. The size correction (after Kumagai and Oba) uses a static permittivity of 13.4 to 18.8 by axis. Of three sites it is on the one that is lowest at a charge of +2, by 0.57 and 0.59 eV in PBEsol. Its other charges were started only there, and on another site its levels may differ. Of the four sites that S has, only three were calculated.", "The remaining notes are on the crystal's structure and ground state.", "r²SCAN+rVV10 puts Cu's and Ag's filled d levels too high, so such a compound's gap is typically 0.6 to 1.1 eV too narrow, and can close.", "With spin–orbit coupling a gap in r²SCAN+rVV10 is usually too narrow, so it needn't be nearer the real one than the gap without."], "caution": "Some of these results are doubtful; see the notes after them.", "values": {"host_band_gap_eV": 2.62, "stable_charges": [2, 1, 0, -1, -2], "further_charges_may_be_stable": true, "transition_levels": [{"charges": "+2/+1", "above_valence_band_eV": 0.48, "below_conduction_band_eV": 2.14}, {"charges": "+1/0", "above_valence_band_eV": 1.05, "below_conduction_band_eV": 1.57}, {"charges": "0/-1", "above_valence_band_eV": 2.27, "below_conduction_band_eV": 0.35}, {"charges": "-1/-2", "above_valence_band_eV": 2.44, "below_conduction_band_eV": 0.18}], "formation_energy_with_fermi_level_at_valence_band_top_eV": {"+2": 1.14, "+1": 1.62, "0": 2.67, "-1": 4.95, "-2": 7.38, "-3": 10.2, "-4": 13.02}, "formation_energy_with_fermi_level_in_mid_gap_eV": 2.67, "growth_for_these_energies": {"favours_the_defect": "most", "chemical_potentials_from_elements_at_0_K_eV": {"S": -0.91}, "in_equilibrium_with": ["elemental Cu", "solid Tl₃TaS₄ from the Materials Project", "solid Tl₂Ta₃S₆ (structure by analogy)"]}, "opposite_growth": {"chemical_potentials_from_elements_at_0_K_eV": {"S": -0.04}, "in_equilibrium_with": ["solid CuS₂ from the Materials Project", "solid TlTaS₃ from the Materials Project", "solid Tl₄Ta₂S₁₁ from the Materials Project"], "adds_to_formation_energy_eV": 0.87}, "unpaired_electrons": {"+2": 0, "+1": 1, "0": 0, "-1": 1, "-2": 2}, "capture_of_a_carrier": {"charge_before": 1, "captures": "electron", "zero_phonon_line_eV": 1.57, "relaxation_energy_eV": 0.77, "mean_phonon_energy_meV": 10, "huang_rhys_factor": 73.7, "classical_barrier_to_nonradiative_capture_eV": 0.21, "emission_peak_if_radiative_eV": 0.81, "emission_width_at_300_K_eV": 0.47}}, "structure": {"cell": {"a": 19.234, "b": 5.514, "c": 7.237, "beta": 96.31}, "sites": [["Tl", "2a", 0, 0, 0], ["Tl", "4c", 0.1785, 0.5091, 0.2071], ["Cu", "2b", 0, 0.747, 0.5], ["Cu", "4c", 0.1263, 0.2452, 0.6808], ["Ta", "4c", 0.1317, 0.7449, 0.6911], ["S", "4c", 0.0383, 0.5094, 0.7564], ["S", "4c", 0.0945, 0.9798, 0.436], ["S", "4c", 0.1663, 1.0016, 0.9319], ["S", "4c", 0.2191, 0.4918, 0.6293]], "relaxed_in": "r²SCAN+rVV10", "starting_structure": "a calculated one from the Materials Project"}, "ground_state": {"method": "r²SCAN+rVV10", "program": "our DFT code", "energy_above_hull_meV_per_atom": 0, "magnetic_order": "none"}, "notes_on_the_results": {"notes": ["Aligned by the mean electrostatic potential, HSE06's valence-band top lies 0.49 eV below r²SCAN+rVV10's, and its conduction-band bottom 0.17 eV above r²SCAN+rVV10's, whose gap is 1.96 eV with the supercell's settings. These values leave out spin–orbit coupling, which narrows the ground state's gap by 0.22 eV. Unless it is said below, a deep level stays put while those edges move, so its depth changes by that edge's shift.", "At a charge of +2, its nearest Ta (at first 2.29 Å away) moves about 0.2 Å inwards, and its nearest Cu (at first 2.32 Å away) moves about 0.15 Å outwards. At a charge of +1, with one unpaired electron and 75% of the atoms' spin on one Ta, its nearest Ta (at first 2.29 Å away) moves about 0.05 Å inwards, and its nearest Cu (at first 2.32 Å away) moves about 0.2 Å outwards. At a charge of 0, its nearest Ta (at first 2.29 Å away) moves about 0.1 Å outwards, and its nearest Cu (at first 2.32 Å away) moves about 0.55 Å inwards. At a charge of −1, with one unpaired electron and 53% of the atoms' spin on one Ta, its nearest Ta (at first 2.29 Å away) moves about 0.05 Å inwards, and its nearest Cu (at first 2.32 Å away) moves about 0.45 Å inwards. At a charge of −2, with two unpaired electrons and 54% of the atoms' spin on one Ta, one Tl atom nearby moves 1.0 Å towards the site, and then has 1 Cu at 3.16 Å, 6 S at 3.19 to 3.62 Å, 2 Ta at 3.20 to 3.77 Å and 1 Tl at 3.81 Å, while one other Tl atom moves 0.7 Å towards the site.", "At a charge of −4 it or the atoms near it can rearrange, but the best such structure that was found misses being stable by 0.40 eV where it comes nearest: one Tl atom nearby moves 3.1 Å, into the empty site, and then has 1 Cu at 2.72 Å, 1 Ta at 2.80 Å and 3 Tl at 3.12 to 3.30 Å.", "At a charge of +1 the defect can capture an electron from the conduction-band bottom, which frees 1.57 eV. The atoms then move, by 12.4 amu^½ Å in mass-weighted distance, and give 0.77 eV to phonons, so the emission peaks at 0.81 eV. Of that relaxation, 0.16 eV is the correction for the cell's size, mostly for the ions' polarisation beyond it. The motion and its forces are only those within the cell. By the forces that set off that motion, the phonons' mean energy is 10 meV, and so the Huang–Rhys factor is 74. That makes the band 0.21 eV wide at half its height in the cold, and 0.47 eV at 300 K. The two states' parabolas cross 0.21 eV up, which is the classical barrier to capture without light. Any error in HSE06's gap passes into these energies. Stiff modes rule the phonons' mean energy, so the Huang–Rhys factor is a lower bound. In our tests in GaN, this method's emission peaks were 0.15 to 0.9 eV too low.", "At a charge of −4 at least one starting structure didn't settle, or rearranged the whole cell, and is left out. That near the conduction-band bottom, and at so high a charge, (−1/−2) may not lie in the gap at all, given the error of the correction for the cell's size.", "A separate search, for the crystal's doping limits, found this defect lower, with a formation energy at the valence-band top of 6.96 eV at a charge of −2 and 9.68 eV at −3, though perhaps on another site. So a stable charge or a level may be missing or wrong here.", "The size correction reaches 2.1 eV, so the energy at a charge of −4 is less sure. The level (+2/+1) lies inside r²SCAN's own valence band, and would leave the gap if it moved with that edge to HSE06's. The charge −1 is stable by only 0.08 eV, which is within this method's error, so it may not be stable at all. Each charge's spin was chosen at a k-point that splits degenerate levels, and in PBEsol unless another came close there, so a higher one may be the true one. Only the nearest neighbours are listed, so longer bonds may be left out. In such a compound of Tl, HSE06's gap may be too wide as well as too narrow, and the levels' depths err with it. The edges' error also passes into the formation energies of charged states, and of those with a shallow or localised carrier."]}, "run_times": {"this_property": ["Our DFT code, r²SCAN single point (16 atoms, 30 k-points): 19 s on 4 vCPUs (AMD EPYC).", "Our DFT code, r²SCAN single point (16 atoms, 135 k-points): 12 s on 16 vCPUs (AMD EPYC).", "Our DFT code, r²SCAN single point with band energies, 2 runs (16 atoms, 30 k-points): 11 s (bands at 27 k-points) and 27 s (bands at 79 k-points) on 16 vCPUs (AMD EPYC).", "Our DFT code, HSE06 single point with band energies (16 atoms, 30 k-points, bands at 2 k-points): 3.1 min on 16 vCPUs (Intel Xeon).", "Our DFT code, r²SCAN single point with band energies (16 atoms, 48 k-points, bands at 4 k-points): 36 s on 4 vCPUs (Intel Xeon).", "Our DFT code, r²SCAN DFPT Γ-point phonons, permittivity and Born charges with their ground state (16 atoms, 48 k-points, further k-points of its own for the field's response): 2.4 min on 16 vCPUs (Intel Xeon).", "Our DFT code, r²SCAN DFPT Γ-point phonons with their ground state (16 atoms, 162 k-points): 4.1 min on 16 vCPUs (Intel Xeon).", "pydefect, finite-size charge corrections, 29 runs: 2 to 3 s each on 4 vCPUs (AMD EPYC), summing to 72 s.", "Its runs, timed or not, include those on the perfect crystal, and any on an element, but not those behind its hull of competing phases."]}}